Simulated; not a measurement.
{"formula": "C14H13N2O6V", "space_group": "P-1", "property": "electric field gradients and quadrupole couplings", "method": {"name": "r²SCAN+rVV10", "program": "dft", "known_error": "In our tests on 74 crystals, 83 quadrupole couplings of various elements lay typically 10% from the measured ones, and within 25% four times in five, though small ones can be far off."}, "notes": ["The gradients are for atoms at rest. Vzz is the tensor's principal value of largest size. A coupling is the size of eQVzz/h, for the isotope's tabulated quadrupole moment Q (Stone, IAEA, INDC(NDS)-0833, 2021). A site's number counts its element's sites in the structure's order.", "Our tests had no ²H, and no ¹⁴N in a molecule. Where water or a CH₃, NH₃ or NH₄ group turns, a measured coupling is an average, and can be far smaller."], "caution": "Some of these results are doubtful; see the notes after them.", "values": {"sites": {"N1": {"Vzz_1e21_V_per_m2": 8.45, "asymmetry": 0.72, "isotope": "14N", "quadrupole_coupling_size_MHz": 4.18, "highest_NQR_line_MHz": 3.88}, "N2": {"Vzz_1e21_V_per_m2": -5.18, "asymmetry": 0.87, "isotope": "14N", "quadrupole_coupling_size_MHz": 2.56, "highest_NQR_line_MHz": 2.48}, "H1": {"Vzz_1e21_V_per_m2": 2.69, "asymmetry": 0.09, "isotope": "2H", "quadrupole_coupling_size_MHz": 0.186, "highest_NQR_line_MHz": 0.144}, "H2": {"Vzz_1e21_V_per_m2": 2.73, "asymmetry": 0.1, "isotope": "2H", "quadrupole_coupling_size_MHz": 0.189, "highest_NQR_line_MHz": 0.146}, "H3": {"Vzz_1e21_V_per_m2": 2.66, "asymmetry": 0.07, "isotope": "2H", "quadrupole_coupling_size_MHz": 0.184, "highest_NQR_line_MHz": 0.141}, "H4": {"Vzz_1e21_V_per_m2": 2.66, "asymmetry": 0.07, "isotope": "2H", "quadrupole_coupling_size_MHz": 0.184, "highest_NQR_line_MHz": 0.141}, "H5": {"Vzz_1e21_V_per_m2": 3.01, "asymmetry": 0.05, "isotope": "2H", "quadrupole_coupling_size_MHz": 0.208, "highest_NQR_line_MHz": 0.159}, "H6": {"Vzz_1e21_V_per_m2": 2.98, "asymmetry": 0.05, "isotope": "2H", "quadrupole_coupling_size_MHz": 0.206, "highest_NQR_line_MHz": 0.157}, "H7": {"Vzz_1e21_V_per_m2": 2.71, "asymmetry": 0.09, "isotope": "2H", "quadrupole_coupling_size_MHz": 0.187, "highest_NQR_line_MHz": 0.145}, "H8": {"Vzz_1e21_V_per_m2": 2.75, "asymmetry": 0.09, "isotope": "2H", "quadrupole_coupling_size_MHz": 0.19, "highest_NQR_line_MHz": 0.147}, "H9": {"Vzz_1e21_V_per_m2": 2.67, "asymmetry": 0.07, "isotope": "2H", "quadrupole_coupling_size_MHz": 0.184, "highest_NQR_line_MHz": 0.142}, "H10": {"Vzz_1e21_V_per_m2": 2.86, "asymmetry": 0.08, "isotope": "2H", "quadrupole_coupling_size_MHz": 0.198, "highest_NQR_line_MHz": 0.152}, "H11": {"Vzz_1e21_V_per_m2": 2.95, "asymmetry": 0.09, "isotope": "2H", "quadrupole_coupling_size_MHz": 0.204, "highest_NQR_line_MHz": 0.157}, "H12": {"Vzz_1e21_V_per_m2": 2.7, "asymmetry": 0.08, "isotope": "2H", "quadrupole_coupling_size_MHz": 0.187, "highest_NQR_line_MHz": 0.144}, "H13": {"Vzz_1e21_V_per_m2": 2.92, "asymmetry": 0.09, "isotope": "2H", "quadrupole_coupling_size_MHz": 0.202, "highest_NQR_line_MHz": 0.156}, "V": {"Vzz_1e21_V_per_m2": -3.84, "asymmetry": 0.1, "Vzz_axis": "at 86° to its shortest bond (to O)", "isotope": "51V", "quadrupole_coupling_size_MHz": 4.83, "highest_NQR_line_MHz": 1.03}, "C1": {"Vzz_1e21_V_per_m2": -2.67, "asymmetry": 0.65}, "C2": {"Vzz_1e21_V_per_m2": 3.15, "asymmetry": 0.58}, "C3": {"Vzz_1e21_V_per_m2": -3.86, "asymmetry": 0.5}, "C4": {"Vzz_1e21_V_per_m2": 3.16, "asymmetry": 0.59}, "C5": {"Vzz_1e21_V_per_m2": -2.86, "asymmetry": 0.26}, "C6": {"Vzz_1e21_V_per_m2": 4.66, "asymmetry": 0.13}, "C7": {"Vzz_1e21_V_per_m2": 1.52, "asymmetry": 0.66}, "C8": {"Vzz_1e21_V_per_m2": -2.88, "asymmetry": 0.41}, "C9": {"Vzz_1e21_V_per_m2": 2.25, "asymmetry": 0.13}, "C10": {"Vzz_1e21_V_per_m2": 1.8, "asymmetry": 0.37}, "C11": {"Vzz_1e21_V_per_m2": 4.37, "asymmetry": 0.06}, "C12": {"Vzz_1e21_V_per_m2": 2.41, "asymmetry": 0.38}, "C13": {"Vzz_1e21_V_per_m2": 2.21, "asymmetry": 0.21}, "C14": {"Vzz_1e21_V_per_m2": 2.34, "asymmetry": 0.26}, "O1": {"Vzz_1e21_V_per_m2": 12.3, "asymmetry": 0.23, "isotope": "17O", "quadrupole_coupling_size_MHz": 7.64, "highest_NQR_line_MHz": 2.27}, "O2": {"Vzz_1e21_V_per_m2": 13.6, "asymmetry": 0.05, "isotope": "17O", "quadrupole_coupling_size_MHz": 8.41, "highest_NQR_line_MHz": 2.52}, "O3": {"Vzz_1e21_V_per_m2": 12.0, "asymmetry": 0.18, "isotope": "17O", "quadrupole_coupling_size_MHz": 7.41, "highest_NQR_line_MHz": 2.21}, "O4": {"Vzz_1e21_V_per_m2": 12.9, "asymmetry": 0.32, "isotope": "17O", "quadrupole_coupling_size_MHz": 7.98, "highest_NQR_line_MHz": 2.35}, "O5": {"Vzz_1e21_V_per_m2": 17.6, "asymmetry": 0.66, "isotope": "17O", "quadrupole_coupling_size_MHz": 10.9, "highest_NQR_line_MHz": 3.06}, "O6": {"Vzz_1e21_V_per_m2": 2.77, "asymmetry": 0.67, "isotope": "17O", "quadrupole_coupling_size_MHz": 1.72, "highest_NQR_line_MHz": 0.479}}}, "structure": {"cell": {"a": 7.452, "b": 9.774, "c": 9.606, "alpha": 94.67, "beta": 99.75, "gamma": 96.89}, "sites": [["N", "2i", 0.0292, 0.1936, 0.3555], ["N", "2i", 0.0603, 0.0595, 0.3284], ["H", "2i", 0.1269, 0.3872, 0.0432], ["H", "2i", 0.1284, 0.3522, 0.569], ["H", "2i", 0.1998, 0.387, 0.23], ["H", "2i", 0.2425, 0.0853, 0.5164], ["H", "2i", 0.3416, 0.6384, 0.9466], ["H", "2i", 0.3558, 0.3734, 0.8278], ["H", "2i", 0.3612, 0.4462, 0.1236], ["H", "2i", 0.3638, 0.1525, 0.2206], ["H", "2i", 0.3867, -0.0143, 0.1412], ["H", "2i", 0.4128, 0.9159, 0.6139], ["H", "2i", 0.4178, 0.5264, 0.3748], ["H", "2i", 0.4477, 0.1361, 0.0575], ["H", "2i", 0.5299, 0.6882, 0.5902], ["V", "2i", 0.1001, 0.0525, 0.8563], ["C", "2i", 0.0953, 0.7786, 0.7484], ["C", "2i", 0.1579, 0.6454, 0.7462], ["C", "2i", 0.1678, 0.4359, 0.6535], ["C", "2i", 0.1814, 0.0149, 0.4219], ["C", "2i", 0.1786, 0.7905, 0.2833], ["C", "2i", 0.2179, 0.4413, 0.1373], ["C", "2i", 0.2407, 0.8819, 0.4078], ["C", "2i", 0.2399, 0.6594, 0.2726], ["C", "2i", 0.2747, 0.5881, 0.8437], ["C", "2i", 0.2807, 0.452, 0.7831], ["C", "2i", 0.3519, 0.0886, 0.1198], ["C", "2i", 0.3676, 0.8438, 0.519], ["C", "2i", 0.3665, 0.625, 0.3834], ["C", "2i", 0.4305, 0.7175, 0.5057], ["O", "2i", 0.0656, 0.8257, 0.1748], ["O", "2i", 0.0915, 0.5527, 0.6304], ["O", "2i", 0.1655, 0.8678, 0.8579], ["O", "2i", 0.1681, 0.0772, 0.0467], ["O", "2i", 0.1662, 0.5769, 0.1518], ["O", "2i", 0.2693, 0.1205, 0.7936]], "relaxed_in": "r²SCAN+rVV10", "starting_structure": "a measured one from the Crystallography Open Database"}, "ground_state": {"method": "r²SCAN+rVV10", "program": "dft", "energy_above_hull_meV_per_atom": 282, "magnetic_order": "none"}, "notes_on_the_results": {"notes": ["By Löwdin's projections, V's d orbitals hold 3.25 electrons, and dxy + dx²−y² − (dxz + dyz)/2 − dz² is +0.08, with z along the axis of Vzz. These counts move charge from anions to cations, so they compare only between sites with like neighbours, and to about 0.03 electron. A positive imbalance makes Vzz more positive, but uneven p orbitals, which aren't counted, often outweigh it.", "Where the asymmetry is near 1, Vzz's sign and axis say little.", "The remaining notes are on the crystal's structure and ground state.", "Its volume ends 7% smaller than in the measured structure from which it began. The calculation leaves out thermal and zero-point expansion.", "In our tests on crystals of molecules, so narrow a gap in r²SCAN+rVV10 was typically 25 to 40% narrower than HSE06's."]}, "run_times": {"this_property": ["r²SCAN+rVV10 single point with electric field gradients (72 atoms, 60 k-points): 35 s on 16 vCPUs (Intel Xeon).", "r²SCAN+rVV10 single point (72 atoms, 60 k-points): 76 s on 16 vCPUs (Intel Xeon).", "Together these used 30 vCPU-minutes."]}}